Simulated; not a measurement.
{"title": "The residual resistivity of TiN (rock salt) with O on sites of N, 5.8 for each 100 of all its sites, which is 12% of its N sites", "composition, at.%": {"Ti": 50.0, "N": 44.2, "O": 5.8}, "the perfect crystal": "TiN (rock salt), Fm-3m (225)", "series": ["The residual resistivity of TiN (rock salt) with O on sites of N", "The residual resistivity of TiN (rock salt) with defects, about 6 for each 100 of all the crystal's sites", "The residual resistivity of nitrides with O on sites of N, about 6 for each 100 of all the crystal's sites"], "method": "The Kubo–Greenwood formula, summed by our own script on the levels and velocities of plane-wave PAW DFT in VASP 6.6.1, in r²SCAN, PBEsol and LDA, all on structures that PBEsol relaxed at 520 eV on 2×2×2 k-points. Each method has one self-consistent run on each cell, on 8 other inequivalent k-points, at 400 eV, with a Gaussian smearing of 0.1 eV and the PBE PAW datasets N, O and Ti_pv. The runs have no spin, and no moments were tried. A periodic cell conducts perfectly by itself, so each one's conductivity, as a mean over directions, was summed with an added scattering rate η of 0.1 to 0.5 eV (a Lorentzian's half width), and fitted to 1/(ρ + aη) + cη. The result is the cells' mean ρ, and the extrapolation is our own. The atoms are at rest, so it leaves out phonons, as well as grain boundaries, surfaces, spin–orbit coupling and localisation beyond the cell.", "structures found by": "Three supercells of different shapes each had 104 Ti and 104 N sites. In each, 12 random N atoms were replaced by O. Each cell was shaken and relaxed on the learned potential PET-MAD, and PBEsol then relaxed its atoms and its cell. The disorder is frozen in, and wasn't annealed. We didn't calculate whether the crystal would hold so much, or would hold it in this form, so a real film may instead have other defects, clusters or a second phase.", "our tests": "We compared about 680 of our results with about 3 defects for each 100 sites, in PBEsol, with the dilute limit by another method and program, which they needn't match exactly. In hosts with ample carriers, about 530 defects with no spin gave a median of 0.99 times that limit, with four fifths between 0.78 and 1.22 times, and all between 0.3 and 2.5. Another 70 weak scatterers, whose limit is under 5 µΩ·cm, gave 0.8 to 2.3 times, and 34 that were run with spin 0.2 to 1.9. In semimetals and other hosts with few carriers, 46 gave 0.1 to 3.3 times. That leaves out the cases that we call unresolved and ten whose guests lay in another place, and no larger amount was compared. The functionals share these errors, so their spread is no bound on them.", "lab check": "This method narrowly passed its lab check on crystals. r²SCAN (or PBEsol, for three with moments) was off by a factor of 1.32 on average, where our limit for passing is 1.35, against the measured residual resistivities of 21 crystals with 2 to 26% of vacancies or solutes. It gave 0.6 to 1.3 times the measured value, but 3.5 times for one nitride whose perfect crystal is unstable. It put in the right order all ten pairs that differ only in amount, and whose measured values differ by over 20%. None had interstitials or exchanged atoms, and none was of NiAl, TiN, Ru, Mo, Rh or Ir.", "results": {"r²SCAN": {"the residual resistivity, in µΩ·cm": 24.2, "the same from each cell alone, µΩ·cm": [22.7, 24.9, 25.1], "the same from η of 0.2 to 0.6 eV, µΩ·cm": 26.4, "the same for the perfect crystal, which should give zero, µΩ·cm": 0.2, "states at the Fermi level, per eV and atom": 0.39, "the perfect crystal's states there": 0.41}, "PBEsol": {"the residual resistivity, in µΩ·cm": 23.0, "the same from each cell alone, µΩ·cm": [21.4, 23.7, 24.0], "the same from η of 0.2 to 0.6 eV, µΩ·cm": 25.2, "the same for the perfect crystal, which should give zero, µΩ·cm": 0.2, "states at the Fermi level, per eV and atom": 0.4, "the perfect crystal's states there": 0.42}, "LDA": {"the residual resistivity, in µΩ·cm": 23.0, "the same from each cell alone, µΩ·cm": [21.3, 23.7, 24.0], "the same from η of 0.2 to 0.6 eV, µΩ·cm": 25.1, "the same for the perfect crystal, which should give zero, µΩ·cm": 0.2, "states at the Fermi level, per eV and atom": 0.4, "the perfect crystal's states there": 0.42}}, "the methods' range, as % of their mean": 5, "the resistivity over the number of defects for each 100 of all the sites, µΩ·cm": {"r²SCAN": 4.2, "PBEsol": 4.0, "LDA": 4.0}, "each element's rough share of the states at the Fermi level within the atoms' spheres, in r²SCAN, %": {"Ti": 90, "N": 9, "O": 2}, "the relaxed cells, in PBEsol": {"density, g/cm³": 5.5, "the perfect crystal's density, g/cm³": 5.51, "swelling over the perfect crystal with as many sites, % by volume (unsure by 0.5 points or more)": 0.5, "the largest principal strain of any cell against the perfect crystal, at equal volumes, % (unsure by up to 2 points)": 0.1, "rms move of the atoms from their sites, Å": 0.05, "shortest and typical distance from an atom of the first element to the nearest of the second, Å": {"O–O": [2.89, 2.94], "O–N": [2.91, 2.95], "O–Ti": [2.08, 2.12], "N–N": [2.94, 2.96], "N–Ti": [2.0, 2.05], "Ti–Ti": [2.8, 2.9]}}, "the first cell": {"vectors, Å": [[6.332, -8.439, 6.334], [-10.532, -6.316, -0.003], [4.217, -6.328, -10.551]], "atoms, Å": [["N", -2.09, -16.87, -4.22], ["N", -2.1, -8.42, -8.45], ["N", 8.44, -12.66, -2.08], ["N", 0.02, -16.87, -2.11], ["N", 2.11, -10.54, -6.34], ["N", 4.21, -8.45, -6.32], ["N", -4.21, -12.65, -6.33], ["N", 0.0, -14.75, -4.24], ["N", 2.13, -12.65, -4.23], ["N", 4.23, -10.54, -4.21], ["N", -4.2, -14.75, -4.24], ["N", 2.12, -14.75, -2.1], ["N", 4.23, -12.66, -2.11], ["N", 6.33, -10.55, -2.1], ["N", -2.09, -14.75, -2.1], ["N", -4.22, -8.44, -6.33], ["N", 4.23, -14.78, -0.03], ["N", 6.32, -12.66, 0.0], ["N", -2.09, -16.87, -0.01], ["N", -2.09, -10.53, -6.33], ["N", 0.01, -8.42, -6.33], ["N", 2.12, -6.32, -6.35], ["N", -2.1, -12.66, -4.23], ["N", 0.0, -10.55, -4.23], ["N", 2.12, -8.43, -4.22], ["N", 4.22, -6.32, -4.21], ["N", -4.22, -10.54, -4.24], ["N", 0.0, -12.64, -2.11], ["N", 2.1, -10.55, -2.1], ["N", 4.21, -8.43, -2.1], ["N", -4.2, -12.65, -2.11], ["N", 0.01, -14.75, 0.0], ["N", 2.12, -12.64, 0.01], ["N", 4.23, -10.55, -0.02], ["N", -4.2, -14.75, 0.0], ["N", -4.21, -6.32, -4.23], ["N", 4.23, -12.65, 2.12], ["N", 6.33, -10.55, 2.12], ["N", -2.1, -14.76, 2.09], ["N", -2.11, -8.42, -4.21], ["N", 0.0, -6.32, -4.23], ["N", 2.12, -4.22, -4.23], ["N", -6.31, -8.43, -4.23], ["N", -2.09, -10.54, -2.1], ["N", 0.01, -8.42, -2.13], ["N", -6.33, -10.54, -2.11], ["N", -2.09, -12.64, 0.0], ["N", 2.09, -8.43, 0.01], ["N", 4.22, -6.32, -0.02], ["N", -4.21, -10.55, 0.0], ["N", 0.01, -12.65, 2.1], ["N", 2.11, -10.53, 2.11], ["N", 4.24, -8.44, 2.12], ["N", -4.21, -12.65, 2.11], ["N", -6.32, -6.32, -2.1], ["N", 2.12, -12.66, 4.22], ["N", -4.2, -14.75, 4.23], ["N", -4.21, -8.41, -2.11], ["N", 0.0, -4.22, -2.11], ["N", -8.41, -8.42, -2.11], ["N", -2.09, -8.42, 0.0], ["N", 2.1, -4.24, 0.0], ["N", -6.3, -8.42, -0.01], ["N", -2.08, -10.53, 2.1], ["N", 2.11, -6.34, 2.13], ["N", -6.31, -10.54, 2.11], ["N", -2.09, -12.65, 4.23], ["N", 0.0, -10.54, 4.23], ["N", 2.1, -8.44, 4.21], ["N", 0.01, -16.88, -6.31], ["N", -6.3, -4.22, 0.0], ["N", 6.34, -16.85, -4.23], ["N", 8.46, -14.75, -4.2], ["N", -2.11, -4.23, -0.01], ["N", -0.01, -2.11, -0.02], ["N", -8.44, -6.31, 0.0], ["N", -4.23, -8.42, 2.11], ["N", -2.09, -6.34, 2.13], ["N", 0.01, -4.22, 2.11], ["N", -4.19, -14.75, -8.43], ["N", 2.14, -14.76, -6.34], ["N", 4.22, -12.64, -6.32], ["N", 6.34, -10.54, -6.33], ["N", 2.11, -16.87, -4.22], ["N", 4.23, -14.76, -4.2], ["N", 6.33, -12.67, -4.23], ["N", -2.1, -12.66, -8.44], ["N", 0.01, -10.55, -8.44], ["N", 2.1, -8.43, -8.43], ["N", 4.22, -6.33, -8.44], ["N", -4.22, -10.54, -8.43], ["N", 0.0, -12.66, -6.32], ["O", 6.33, -14.77, -2.09], ["O", -6.31, -10.52, -6.34], ["O", 2.09, -6.33, -2.09], ["O", 0.01, -10.54, 0.01], ["O", 4.23, -10.53, 4.23], ["O", -2.12, -6.33, -2.09], ["O", 0.01, -6.31, -0.02], ["O", 0.01, -8.44, 2.08], ["O", 4.24, -6.33, 4.25], ["O", 0.0, -18.97, -4.25], ["O", -4.19, -6.32, -0.02], ["O", -2.09, -14.77, -6.33], ["Ti", 6.26, -12.66, -6.36], ["Ti", 2.19, -18.97, -4.19], ["Ti", 4.23, -16.87, -4.22], ["Ti", 6.36, -14.78, -4.3], ["Ti", 8.35, -12.66, -4.11], ["Ti", 0.01, -12.63, -8.36], ["Ti", 2.12, -10.57, -8.46], ["Ti", 4.23, -8.46, -8.44], ["Ti", -2.08, -16.88, -6.32], ["Ti", 0.1, -14.77, -6.34], ["Ti", 2.12, -12.64, -6.35], ["Ti", 4.23, -10.54, -6.31], ["Ti", 0.0, -16.77, -4.22], ["Ti", 2.11, -14.76, -4.22], ["Ti", 4.24, -12.66, -4.21], ["Ti", 6.34, -10.54, -4.23], ["Ti", 0.01, -18.97, -2.12], ["Ti", 2.12, -16.89, -2.11], ["Ti", 4.14, -14.75, -2.11], ["Ti", 6.34, -12.57, -2.12], ["Ti", -4.22, -12.63, -8.43], ["Ti", -2.1, -10.55, -8.45], ["Ti", -0.01, -8.52, -8.45], ["Ti", 2.19, -6.3, -8.44], ["Ti", -4.28, -14.75, -6.33], ["Ti", -2.11, -12.58, -6.34], ["Ti", 0.0, -10.53, -6.32], ["Ti", 2.12, -8.43, -6.35], ["Ti", 4.23, -6.4, -6.31], ["Ti", -2.11, -14.76, -4.13], ["Ti", 0.01, -12.69, -4.23], ["Ti", 2.12, -10.55, -4.22], ["Ti", 4.22, -8.42, -4.2], ["Ti", -2.08, -16.88, -2.12], ["Ti", 0.04, -14.77, -2.13], ["Ti", 2.11, -12.61, -2.1], ["Ti", 4.21, -10.54, -2.11], ["Ti", 0.01, -16.76, -0.01], ["Ti", 2.12, -14.76, 0.03], ["Ti", 4.24, -12.67, 0.0], ["Ti", 6.33, -10.53, 0.02], ["Ti", -4.13, -10.55, -6.34], ["Ti", -2.1, -8.44, -6.35], ["Ti", 0.01, -6.33, -6.23], ["Ti", 2.02, -4.22, -6.35], ["Ti", -4.21, -12.65, -4.25], ["Ti", -2.11, -10.54, -4.21], ["Ti", 0.0, -8.43, -4.19], ["Ti", 2.12, -6.32, -4.3], ["Ti", -4.21, -14.78, -2.13], ["Ti", -2.11, -12.62, -2.11], ["Ti", 0.02, -10.53, -2.2], ["Ti", 2.11, -8.53, -2.1], ["Ti", 4.31, -6.33, -2.12], ["Ti", -2.1, -14.76, -0.02], ["Ti", 0.01, -12.75, -0.01], ["Ti", 2.19, -10.52, 0.01], ["Ti", 4.21, -8.43, -0.01], ["Ti", -2.08, -16.88, 2.1], ["Ti", 0.01, -14.73, 2.13], ["Ti", 2.12, -12.64, 2.12], ["Ti", 4.21, -10.55, 2.03], ["Ti", -6.31, -10.55, -4.13], ["Ti", -4.21, -8.44, -4.22], ["Ti", -2.1, -6.31, -4.3], ["Ti", 0.0, -4.21, -4.2], ["Ti", -4.21, -10.53, -2.14], ["Ti", -2.09, -8.52, -2.1], ["Ti", -0.01, -6.32, -2.22], ["Ti", 2.08, -4.14, -2.11], ["Ti", -4.21, -12.65, 0.04], ["Ti", -2.17, -10.51, 0.01], ["Ti", -0.02, -8.42, -0.11], ["Ti", 2.18, -6.35, 0.11], ["Ti", -4.22, -14.76, 2.13], ["Ti", -2.09, -12.64, 2.1], ["Ti", 0.02, -10.62, 2.19], ["Ti", 2.21, -8.44, 2.12], ["Ti", 4.21, -6.33, 2.05], ["Ti", -2.08, -14.76, 4.21], ["Ti", 0.01, -12.66, 4.22], ["Ti", 2.05, -10.55, 4.21], ["Ti", 4.22, -8.42, 4.24], ["Ti", -6.32, -8.43, -2.1], ["Ti", -4.29, -6.31, -2.21], ["Ti", -2.09, -4.22, -2.1], ["Ti", 0.08, -2.11, -2.14], ["Ti", -6.31, -10.53, -0.02], ["Ti", -4.17, -8.5, 0.0], ["Ti", -2.09, -6.34, 0.11], ["Ti", -0.01, -4.12, -0.02], ["Ti", -4.21, -10.54, 2.14], ["Ti", -2.18, -8.43, 2.09], ["Ti", 0.01, -6.24, 2.17], ["Ti", 2.12, -4.22, 2.12], ["Ti", -4.12, -12.64, 4.12], ["Ti", -2.1, -10.54, 4.22], ["Ti", 0.0, -8.42, 4.3], ["Ti", -8.42, -8.43, 0.02], ["Ti", -6.4, -6.32, 0.02], ["Ti", -4.2, -4.13, -0.01], ["Ti", -2.12, -2.1, 0.1], ["Ti", 0.0, -0.1, -0.01], ["Ti", -6.3, -8.43, 2.03]]}, "run_times": ["relaxations with the learned potential PET-MAD, and not DFT, 4 runs (208 atoms): 23 to 31 s each on 4 vCPUs (AMD EPYC).", "PBEsol relaxation, in VASP, 4 runs (208 atoms): 1,105 to 2,625 s each on 32 vCPUs (AMD EPYC).", "r²SCAN single point with optical matrix elements, in VASP, 6 runs (208 atoms): 2,061 to 3,920 s each on 32 vCPUs (AMD EPYC).", "PBEsol single point with optical matrix elements, in VASP, 6 runs (208 atoms): 1,617 to 2,740 s each on 32 vCPUs (AMD EPYC).", "LDA single point with optical matrix elements, in VASP, 6 runs (208 atoms): 1,536 to 3,257 s each on 32 vCPUs (AMD EPYC)."]}